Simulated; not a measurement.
{"property": "capture of carriers at a defect's level", "host": "zinc-blende BAs", "formula": "BAs", "space_group": "F-43m", "defect": "vanadium (V, which isn't a vacancy) on a site of B", "symbol": "V_B", "level": "(0/-1)", "series": ["Capture at the levels of V_B in zinc-blende BAs", "Capture at the (0/-1) level of V_B in zinc-blende BAs, alone and with a neighbouring defect", "Capture at the (0/-1) level of defects on a site of B in zinc-blende BAs", "Capture at the (0/-1) level of V on a cation's site, in several hosts"], "method": "Every value is calculated by DFT, and not measured, in our plane-wave PAW DFT code. Each is under its method's name: the screened hybrid HSE06; DD-r²SCAN, which is r²SCAN with a share of 1/ε∞ = 0.107 of unscreened exact exchange; the middle-range hybrid HISS; or plain r²SCAN, whose gap is too narrow. The cell has 216 sites, on r²SCAN's lattice, with a shifted 2×2×2 k-mesh and smooth cutoffs centred on 360 eV (HSE06 and HISS) and 390 eV (DD-r²SCAN and r²SCAN). The defect's runs and the band edges take large frozen cores for As. Each charge's start came from a search of many sites, shapes and spins in r²SCAN and HSE06. HSE06 relaxed those starts. To find two states that a downhill path joins, one charge's structure is then given the other charge and relaxed. Each method relaxed both states at those spins, and followed each along the line through the minima, with closed shells kept unpolarised. Lower electronic states were searched for at both minima's structures, and not at the other points. The points take a looser SCF tolerance than the default, which moved a test's energy by under 0.2 meV. Where the carrier leaves its orbital on the defect, the difference of the two curves is extended as a straight line. Levels have Kumagai and Oba's correction (Phys. Rev. B 89, 195205), and count from that method's own band edges. The ions beyond the cell are added, as a second vibration that a point charge displaces, to the relaxation energies, Huang–Rhys factors, light, barriers and cross-sections. Cross-sections follow Alkauskas, Yan and Van de Walle (Phys. Rev. B 90, 075202), on each method's anharmonic curves. All take HSE06's electron–phonon coupling with the bands within 26 meV of the edge, uncorrected for the cell's charge, and a point charge's Sommerfeld factor at HSE06's harmonic mean mass. That analysis is by our own code. There is no spin–orbit coupling, dispersion term, vibrational entropy or narrowing of the gap by vibrations.", "lab_check": {"result": "This kind missed most of the marks that were set before it was compared with measurements. Only its levels passed. The figures are HSE06's, mostly for Si, Ge and GaN, and no gate oxide or silicon nitride was checked.", "levels": "Passed in HSE06 and DD-r²SCAN, and missed in the other two. 55 of 57 were found, and missed by 0.13 eV on average (10% of the gap), and by up to 0.67. DD-r²SCAN's missed by 0.13, HISS's by 0.18 and r²SCAN's by 0.28. Differences within a host missed by 0.14 eV, which is 90% of their mean size, though those over 0.2 eV had the right sign in 93% of pairs. The only three in oxides (Ga₂O₃ and ZnO) were all about 0.4 eV too shallow (34 to 71% of their depth). HSE06's gaps of GaN and AlN are 8% too narrow, and the other hybrids' 5 to 16% too wide. Oxides' gaps may be further off.", "relaxation_energies": "Missed. 20 were too large by 0.17 eV on average (53% of the measured mean), as an offset and not a factor, and the other hybrids' were larger still. In GaN about 0.07 eV of that comes from how the measured ones are defined. Changes within a host were good to 28%, and those over 0.1 eV had the right sign in 96% of pairs. Ten phonon energies were 37% too low, largely as they leave out the ions beyond the cell.", "light": "Missed. All 16 energies were too low, by 0.45 eV on average (17%; DD-r²SCAN's missed by 12% and HISS's by 11%) and by up to 1.3 in ZnO, though changes over 0.2 eV within a host all had the right sign. Ten widths in GaN were within 11% on average, but their order was unreliable.", "cross_sections": "Missed badly. 30 of 44 got a value. The 16 that release under three times their relaxation energy were off by a median factor of 10, and by up to 10⁵. The other 14 were off by a median factor of about 6,000, and by up to 10¹⁰ or more, nearly all too low, as were all 7 at attractive centres.", "barriers": "Missed. The cross-sections' own had a value for only 11, which missed by 0.02 eV on average, or as much as their size. Of the 16 classical barriers on the curves, 8 were under 0.1 eV, and the rest were 0.12 to 2.3 eV. So a high barrier or a small cross-section here doesn't show that the real capture is slow."}, "known_error": "A random sample, of 69 levels of 25 defects, was repeated in HSE06 in a cell about twice as large, at one k-point. In gaps over 2 eV the levels moved by 0.3% of the gap on average, the relaxation energies by 1.5% of their mean and the barriers by 5% of theirs. In narrower gaps those were 1.3%, 7% and 27%, the last mostly in a few cases. Cross-sections typically moved under twofold, but at worst by over 10⁵ (in Ge). By the later, fuller set of those repeats, about one in nine distances between the minima, and one in seven Huang–Rhys factors, moved by 10% or more. Searching 26 crossings in all coordinates changed their barriers by about 20% of their mean, and lowered 5 by over 0.1 eV. In a small cell, VASP's HSE06 repeated 172 sums of the two relaxation energies to 0.3% of their mean in the wider gaps, and to 0.5% in the narrower. In one more it ended in another electronic state, and was 55% higher. A barrier that rests on an extended curve is rough. Searching 47 defects again, with three times the random moves, found a state that was over 0.1 eV lower at 5 of their 154 stable charges (3%), all in oxides.", "definitions": "Q is the mass-weighted distance along the straight line from the higher charge's minimum (x = 0) to the lower's (x = 1). A charge's relaxation energy is its energy at the other's structure above its own minimum. Its phonon energy is from the cell's curvature along Q about that minimum, and its Huang–Rhys factor counts the phonons in its relaxation. A barrier on the curves is the least classical energy at which the two states meet, with the carrier at its band's edge. Tunnelling or a crossing off the line can make a real activation energy far lower, and a repulsive centre's field adds to it. Marcus's is (released − λ)²/4λ, for the mean relaxation energy λ, where the two are within twofold. A capture is inverted if it releases more than the final charge's relaxation energy. Light's energies are vertical ones, between the level and that band's edge. They're given where they lie in the gap and both charges keep the carrier on the defect, and don't show that it glows. A width is at half height, for a Gaussian. It takes one vibration along the line for all those in the cell, and so is narrower than they would give wherever soft and stiff ones both take part. A cross-section is for direct capture by many phonons alone, into one final structure, and is the coefficient over √(3kT/m), with the density-of-states mass. It leaves out capture through excited or hydrogen-like states, other vibrations, Auger capture and light, so a real one can be far larger. The carrier is taken to be in its band, though many oxides trap holes by themselves. A host's atom between the sites, with an empty site beside it, has sometimes just swung aside by about 1 Å, with its bonds whole. A small v is a vacancy.", "notes_with_values_in_HSE06_unless_they_name_another_method": ["Some of these results are doubtful; see the notes after them."], "band_gap_eV": {"HSE06": 1.82, "DD-r²SCAN": 1.88, "HISS": 2.15, "r²SCAN": 1.38}, "level_above_valence_band_eV": {"HSE06": 1.62, "DD-r²SCAN": 1.66, "HISS": 1.74, "r²SCAN": 1.45}, "distance_between_the_minima_u½Å": {"HSE06": 3.29, "DD-r²SCAN": 3.08, "HISS": 2.9, "r²SCAN": 3.0}, "longest_move_of_an_atom_Å": {"HSE06": 0.26, "DD-r²SCAN": 0.24, "HISS": 0.23, "r²SCAN": 0.24}, "states": [{"charge": 0, "net_spin_μB": 2, "structure_in_HSE06": "One V lies on a 4-fold site of B, with 4 As at 2.33 Å.", "relaxation_energy_eV": {"HSE06": 0.26, "DD-r²SCAN": 0.24, "HISS": 0.23, "r²SCAN": 0.22}, "phonon_energy_meV": {"HSE06": 14, "DD-r²SCAN": 15, "HISS": 15, "r²SCAN": 15}, "Huang_Rhys_factor": {"HSE06": 18.0, "DD-r²SCAN": 16.0, "HISS": 15.0, "r²SCAN": 15.0}}, {"charge": -1, "net_spin_μB": 3, "structure_in_HSE06": "One V lies on a 4-fold site of B, with 4 As at 2.32 to 2.36 Å.", "relaxation_energy_eV": {"HSE06": 0.21, "DD-r²SCAN": 0.21, "HISS": 0.2, "r²SCAN": 0.16}, "phonon_energy_meV": {"HSE06": 13, "DD-r²SCAN": 14, "HISS": 14, "r²SCAN": 14}, "Huang_Rhys_factor": {"HSE06": 16.0, "DD-r²SCAN": 15.0, "HISS": 14.0, "r²SCAN": 12.0}}], "electron_capture": {"reaction": "V_B(0) + e⁻ → V_B(-1)", "centre": "neutral", "energy_released_eV": {"HSE06": 0.21, "DD-r²SCAN": 0.22, "HISS": 0.41, "r²SCAN": -0.08}, "barrier_rests_on_an_extended_curve_in": "DD-r²SCAN and HISS", "barrier_on_the_curves_eV": {"HSE06": 0.0, "DD-r²SCAN": 0.0, "HISS": 0.07, "r²SCAN": 0.1}, "Marcus's_barrier_eV": {"HSE06": 0.0, "DD-r²SCAN": 0.0, "HISS": 0.05, "r²SCAN": 0.09}, "emitted_light_eV": {"HISS": 0.21}, "its_width_at_0_K_eV": {"HISS": 0.12}, "absorbed_light_that_frees_the_carrier_eV": {"HSE06": 0.46, "DD-r²SCAN": 0.46, "HISS": 0.65, "r²SCAN": 0.15}, "direct_multiphonon_cross_section_at_300_K_cm²": {"HSE06": 2.2e-14, "DD-r²SCAN": 1.9e-14, "HISS": 2.8e-15, "r²SCAN": 4.4e-17}, "its_range_among_the_hybrids_in_decades": 0.9, "in_HSE06": {"coupling_eV_per_u½Å": 0.018, "coupling_taken_at": "V_B(-1)", "Sommerfeld_factor_at_300_K": 1.0, "coefficient_at_300_K_cm³_per_s": 4.3e-07, "cross_section_cm²": {"150 K": 4.2e-14, "450 K": 1.4e-14}, "its_activation_energy_near_300_K_eV": -0.03}}, "hole_capture": {"reaction": "V_B(-1) + h⁺ → V_B(0)", "centre": "attractive", "energy_released_eV": {"HSE06": 1.62, "DD-r²SCAN": 1.66, "HISS": 1.74, "r²SCAN": 1.45}, "barrier_rests_on_an_extended_curve_in": "HSE06, DD-r²SCAN, HISS and r²SCAN", "barrier_on_the_curves_eV": {"HSE06": "over 2.5", "DD-r²SCAN": "over 2.5", "HISS": "over 2.5", "r²SCAN": "over 2.5"}, "Marcus's_barrier_eV": {"HSE06": 2.05, "DD-r²SCAN": 2.3, "HISS": "over 2.5", "r²SCAN": 2.07}, "emitted_light_eV": {"HSE06": 1.36, "DD-r²SCAN": 1.42, "HISS": 1.5, "r²SCAN": 1.23}, "its_width_at_0_K_eV": {"HSE06": 0.14, "DD-r²SCAN": 0.14, "HISS": 0.14, "r²SCAN": 0.14}, "absorbed_light_that_frees_the_carrier_eV": {"DD-r²SCAN": 1.87, "HISS": 1.94}, "doubts_on_the_cross_section": "In HSE06 the capture releases over three times its relaxation energy, where one vibration gives far too little, and other routes usually take over. An attractive centre often captures much faster through its hydrogen-like states.", "direct_multiphonon_cross_section_at_300_K_cm²": {"HSE06": "under 1e-24", "DD-r²SCAN": "under 1e-24", "HISS": "under 1e-24", "r²SCAN": "under 1e-24"}, "in_HSE06": {"coupling_eV_per_u½Å": 0.015, "coupling_taken_at": "V_B(-1)", "Sommerfeld_factor_at_300_K": 8.2}}, "agreement_between_methods": {"the_level_lies": {"in the gap's upper half": "HSE06, DD-r²SCAN and HISS", "outside the gap": "r²SCAN"}, "the_lower_barrier_on_the_curves_is": {"the electron's": "HSE06, DD-r²SCAN, HISS and r²SCAN"}, "the_electron's_capture_is": {"not inverted": "HSE06 and r²SCAN", "inverted": "DD-r²SCAN and HISS"}, "the_hole's_capture_is": {"inverted": "HSE06, DD-r²SCAN, HISS and r²SCAN"}, "range_of_λ_among_the_hybrids_as_percent_of_its_mean": 7}, "atoms_in_HSE06": {"orbital_that_takes_the_carrier": "By Löwdin's projections at x = 0.5 and one k-point, which can make like atoms differ, it has 54% on V1 (mostly d) and 15% on As3 (mostly p), and 3% on the half of the atoms that is furthest from the defect.", "bonds_and_near_distances_that_change_most_Å_from_0_to_-1": ["As4–V1 2.334 → 2.357", "As1–V1 2.334 → 2.357", "As2–V1 2.334 → 2.356", "B1–As2 2.053 → 2.036", "B2–As1 2.053 → 2.036", "B3–As4 2.053 → 2.036"], "columns": "atom | place at x = 0, in Å from the defect's middle | move to x = 1, in Å | moments at x = 0 and 1, in μB | Bader charges likewise", "nearest_atoms": ["V1 | 0.00 0.00 0.00 | 0.15 0.15 0.15 | 1.90 2.39 | 1.14 1.02", "As1 | -1.35 1.35 -1.35 | 0.03 -0.09 0.03 | 0.01 0.07 | -0.49 -0.41", "As2 | -1.35 -1.35 1.35 | 0.03 0.03 -0.09 | 0.01 0.07 | -0.49 -0.41", "As3 | 1.35 1.35 1.35 | 0.14 0.14 0.14 | 0.01 0.06 | -0.49 -0.63", "As4 | 1.35 -1.35 -1.35 | -0.09 0.03 0.03 | 0.01 0.07 | -0.49 -0.41", "B1 | -2.44 -2.44 0.00 | -0.01 -0.01 0.00 | 0.01 0.02 | 0.21 0.22", "B2 | -2.44 0.00 -2.44 | -0.01 0.00 -0.01 | 0.01 0.02 | 0.21 0.22", "B3 | 0.00 -2.44 -2.44 | 0.00 -0.01 -0.01 | 0.01 0.02 | 0.21 0.22"]}, "curves_in_HSE06": {"columns": "x | Q in u½Å | the cell's energy in eV above its own minimum, of V_B(0) | of V_B(-1). Brackets mark a point that the curve leaves out, as one charge's electrons are changing their state there or before it, and a dash one that wasn't obtained.", "points": ["-3.03 | -10.00 | 2.578 | –", "-2.20 | -7.26 | 1.388 | –", "-1.47 | -4.83 | 0.609 | –", "-0.73 | -2.41 | 0.148 | (0.235)", "0.00 | 0.00 | 0.000 | 0.209", "0.25 | 0.82 | 0.017 | 0.120", "0.50 | 1.65 | 0.065 | 0.055", "0.75 | 2.47 | 0.145 | 0.014", "1.00 | 3.29 | 0.255 | 0.000", "1.80 | 5.92 | 0.796 | 0.152", "2.57 | 8.45 | 1.613 | 0.625", "3.29 | 10.84 | (2.718) | 1.432", "3.99 | 13.16 | (4.180) | 2.624"]}, "host_crystal": {"primitive_cell_Å": ["2.3922 -2.3922 0.0000", "-2.3922 0.0000 -2.3922", "2.3922 2.3922 0.0000"], "supercell_matrix": [[-3, 0, 3], [-3, 0, -3], [-3, -6, -3]], "nearest_image_Å": 14.4, "means_over_directions_in_r²SCAN": {"optical_permittivity": 9.33, "static_permittivity": 9.39, "mean_longitudinal_optical_phonon_meV": 87}, "masses_of_one_band_and_valley_in_HSE06": {"electron": {"density_of_states": 0.35, "harmonic_mean": 0.28}, "hole": {"density_of_states": 0.47, "harmonic_mean": 0.22}}}, "notes_on_the_results": {"notes_with_values_in_HSE06_unless_they_name_another_method": ["This V_B(-1) lies 0.04 eV above the lowest that was found at that charge. The level between the two charges' lowest states is at 1.57 eV from the valence band's edge.", "When the lowest V_B(-1) was given a hole, it relaxed to a state 0.79 eV above the lowest V_B(0).", "In r²SCAN the level lies outside the gap, so one of the two charges would give up its carrier to a band."]}, "run_times": ["HSE06 relaxation and search for lower electronic states in our DFT code, 4 runs (216 atoms): 42 to 70 s each on one H100.", "HSE06 in our DFT code: both charges' relaxations, the points of both curves, and the searches for lower electronic states (216 atoms): 509 s on one H100.", "HSE06 relaxation of the perfect supercell, and band edges in the primitive cell, in our DFT code (216 atoms): 18 s on one H100.", "HSE06 electron–phonon couplings with the band edges in our DFT code (216 atoms): 152 s on one H100.", "DD-r²SCAN in our DFT code: both charges' relaxations, the points of both curves, and the searches for lower electronic states (216 atoms): 521 s on one H100.", "DD-r²SCAN relaxation of the perfect supercell, and band edges in the primitive cell, in our DFT code (216 atoms): 18 s on one H100.", "HISS in our DFT code: both charges' relaxations, the points of both curves, and the searches for lower electronic states (216 atoms): 524 s on one H100.", "HISS relaxation of the perfect supercell, and band edges in the primitive cell, in our DFT code (216 atoms): 22 s on one H100.", "r²SCAN in our DFT code: both charges' relaxations, the points of both curves, and the searches for lower electronic states (216 atoms): 2,644 s on 32 vCPUs (Intel Xeon 6975P-C).", "r²SCAN relaxation of the perfect supercell, and band edges in the primitive cell, in our DFT code (216 atoms): 55 s on 32 vCPUs (AMD EPYC 9755)."]}